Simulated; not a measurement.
{"step": "AlF3* → AlF2* + F*", "face": "D0₂₃-ZrAl₃(110)", "about": "Part of a network of reactions for the thermal atomic layer deposition of ZrAl3 on itself. The slab was cut from the crystal at rev-vdW-DF2's lattice (a = 4.007, c = 17.296 Å), and is 8.6 Å thick, with its lowest 57% of atoms held and Al outermost. In rev-vdW-DF2 it had the lowest surface energy of 26 endings of 5 low-index faces that aren't polar, each in its smallest cell, at chemical potentials midway between those of the film's equilibria with its two neighbouring solids. In rev-vdW-DF2's tests of this slab with Cl, CO and an adatom, a finer k-mesh than the energies' moved an energy of adsorption by up to 0.03 eV (1.9%), a wider cell (where the site was the same) by 0.01 eV (0.7%), and more held layers by 0.05 eV (3.6%), where the percentages are of those energies' mean size. The film is taken to be this form of the crystal, though it may grow in another, or be amorphous.", "method": "Plane-wave PAW DFT in our DFT code. rev-vdW-DF2 made the structures and vibrations, from starts that learned potentials proposed, and r²SCAN+rVV10, optB88-vdW and RPBE are single points on those structures. optB88-vdW is close kin to rev-vdW-DF2, so their agreement shows little, and RPBE has no dispersion, so it binds large fragments too weakly. A star marks what is adsorbed. Each fragment is alone in its cell on a clean face, where a film that grows is crowded and rough. Energies are electronic, with no zero-point energy unless they say so. The slab is Al66Zr18, with its lowest 48 atoms held, in a cell of 1.47 nm² by 25 Å, with a dipole correction. Its k-mesh is 2×2 shifted for structures and 3×3 shifted for energies, which are extrapolated from a Gaussian smearing of 0.2 eV. Each energy had a search for lower electronic states. rev-vdW-DF2's also tested for a magnet, and the other methods have spin only where it found one. Wavenumbers are with the slab held still, so by the reduced mass the stretch of a bond to one of its atoms is too low, by up to about half where that atom is much the lighter. Reactants and products are each at their lowest found, and apart, from runs that aren't among those timed here. Free molecules and solids were relaxed in rev-vdW-DF2 too, in cells and meshes of their own, and each method has one cutoff for them and the slab. Atoms count as bonded within 1.22 times the sum of their covalent radii plus 0.1 Å, and hollows of different stacking aren't told apart.", "search": "The learned potential PET-MAD began 18 scans and 40 guesses with the bonds half made, and refined the lowest, which it also tried at 24 other places. Another learned potential climbed from 32 copies of the lowest tops. DFT tried 3 of the lowest paths, and a lower one may exist. Moves between sites and conformers are taken to be faster than the step. One calculator jumped between all these structures, which is the likely cause of any warning on its trajectory's energy.", "known_errors": ["Against 15 barriers of small molecules on Ru, Rh, Ir and NiAl, derived from measurements (three are those of functionals that match molecular beams, one of them RPBE), the mean absolute error was 0.41 eV (46% of the mean size) in rev-vdW-DF2, 0.50 (55%) in r²SCAN+rVV10, 0.35 (39%) in optB88-vdW and 0.16 (18%) in RPBE. On average rev-vdW-DF2 put the 7 from the gas 0.56 eV (77%) too low, the 5 splittings on the surface 0.29 eV (31%) too low and the 3 recombinations 0.28 eV (22%) too high. In rev-vdW-DF2, 29 differences between them of over 0.2 eV (0.87 on average) were 58% off, and 86% had the right sign. So rev-vdW-DF2 missed our pass mark (0.2 eV and 25%, with differences under 50% off and 85% right in sign). RPBE met it. Trends between faces are barely tested. No measured case had a halogen, a precursor or a large ligand, or was on Mo or a silicide.", "In all 26 whole reactions that were checked against tabulated enthalpies (of metal halides, carbonyls and RuO₄), all four methods put the way from the gaseous precursor to the film too far uphill, by a mean 1.6 to 1.9 eV a molecule (47% to 57% of the mean size). Their spread doesn't show this error, and how it's shared among the steps is unknown.", "A random 162 steps were searched again on PET-MAD alone, about three times as hard and from another seed. In rev-vdW-DF2 its top was over 0.1 eV lower (about 14% of a typical barrier) in 24, and that much higher in 11. Only 10 of the lower ones were converged saddles that lead to the products, and those were at most 0.5 eV lower.", "As a test of the program alone, VASP made r²SCAN+rVV10 single points on the same structures for 1099 steps of smaller fragments without spin. Its barriers differed from our DFT code's by a mean 0.004 eV (0.6% of their mean size), and by at most 0.03."], "outcome": "The top is a saddle that was converged on DFT's forces, with a negative curvature along its mode. DFT relaxations from its two sides gave the structures before and after it. Those could stop at 0.05 eV/Å, so either may be a shelf and no true minimum.", "top_above_the_reactants_eV": {"rev-vdW-DF2": 0.53, "r²SCAN+rVV10": 0.64, "optB88-vdW": 0.55, "RPBE": 0.47, "range": "0.17 eV, 31% of their mean size (0.11 eV without RPBE)"}, "top_above_the_free_molecule_eV": {"rev-vdW-DF2": -1.76, "r²SCAN+rVV10": -1.92, "optB88-vdW": -1.76, "RPBE": -1.26, "range": "0.66 eV, 39% of their mean size (0.16 eV without RPBE)", "signs": "agree"}, "reaction_energy_eV": {"rev-vdW-DF2": 0.29, "r²SCAN+rVV10": 0.36, "optB88-vdW": 0.33, "RPBE": 0.27, "range": "0.09 eV, 29% of their mean size (0.07 eV without RPBE)", "signs": "agree"}, "rates": {"about": "By transition-state theory, at kT/h over the highest in free energy of the top and the two sides, with no tunnelling, diffusion or count of equivalent paths. Where two fragments meet, a constant is per site, and is to be multiplied by both coverages. The adsorbate's atoms vibrate harmonically on a rigid slab, with imaginary modes and those under 50 cm⁻¹ raised to that, which understates the entropy of what is loosely bound.", "°C": [200, 300, 400], "forward": {"rev-vdW-DF2_zero_point_change_to_the_top_eV": -0.03, "rev-vdW-DF2_prefactor_over_the_top_at_300_°C_per_s": "1.2e+13", "log10_rate_constant_per_s": {"rev-vdW-DF2": [7.6, 8.6, 9.3], "r²SCAN+rVV10": [6.5, 7.7, 8.5], "optB88-vdW": [7.5, 8.5, 9.2], "RPBE": [8.3, 9.1, 9.8], "range": [1.8, 1.4, 1.3], "range_without_RPBE": [1.1, 0.9, 0.8]}}, "backward": {"rev-vdW-DF2_zero_point_change_to_the_top_eV": -0.01, "rev-vdW-DF2_prefactor_over_the_top_at_300_°C_per_s": "5.0e+12", "log10_rate_constant_per_s": {"rev-vdW-DF2": [10.1, 10.6, 10.9], "r²SCAN+rVV10": [9.7, 10.2, 10.6], "optB88-vdW": [10.4, 10.8, 11.1], "RPBE": [10.5, 10.9, 11.2], "range": [0.8, 0.7, 0.6], "range_without_RPBE": [0.7, 0.6, 0.5]}}, "from_the_gas": {"about": "Of an ideal gas that is trapped at every collision, and then either leaves or takes this step, on 15 sites a nm².", "collisions_per_site_and_s_at_10_Pa": [8800.0, 8000.0, 7400.0], "log10_chance_per_collision": {"rev-vdW-DF2": [0.0, 0.0, 0.0], "r²SCAN+rVV10": [0.0, 0.0, 0.0], "optB88-vdW": [0.0, 0.0, 0.0], "RPBE": [0.0, 0.0, 0.0], "range": [0.0, 0.0, 0.0], "range_without_RPBE": [0.0, 0.0, 0.0]}}}, "in_rev-vdW-DF2": {"apart": {"AlF3*": "Al to 2 Al and 1 Zr; F to 1 Al (×2)", "AlF2*": "Al to 4 Al and 1 Zr; F to 1 Al", "F*": "F to 2 Al"}, "along_the_path": {"before": {"eV_against_the_top_on_the_structures_mesh": -0.52, "parting_Al1–F3_Å": 1.84, "bonded": "Al to 4 Al and 1 Zr; F to 1 Al (×2)"}, "top": {"eV_against_the_top_on_the_structures_mesh": 0.0, "parting_Al1–F3_Å": 3.13, "bonded": "Al to 3 Al and 1 Zr; F to 1 Al (×2)"}, "after": {"eV_against_the_top_on_the_structures_mesh": -0.25, "parting_Al1–F3_Å": 3.67, "bonded": "Al to 3 Al and 1 Zr; F to 1 Al; F to 2 Al"}}, "at_the_top": {"bonds_to_the_slab_Å": {"Al1–Zr(s)": [2.75], "Al1–Al(s)": [2.81, 2.93, 2.99], "F2–Al(s)": [1.9], "F3–Al(s)": [1.73]}, "own_bonds_Å": {"Al1–F2": 1.83, "Al1–F4": 1.67}, "bader_charge_e": -1.55, "bader_charges_e": {"Al1": 1.2, "F2": -0.97, "F3": -0.92, "F4": -0.88}, "work_function_eV": {"clean": 4.21, "with_it": 4.8}, "d_band_centre_of_the_bonded_atoms_when_clean_eV": 1.24, "largest_move_of_a_slab_atom_Å": 0.18, "wavenumbers_cm-1": "83i 64 93 104 118 154 200 213 336 481 510 794", "structure_Å": "Al1 0.00 0.00 1.26; F2 0.12 -1.79 1.62; F3 -3.10 0.14 1.63; F4 0.24 0.74 2.73; Zr(s) -0.20 0.31 -1.46; Al(s) -2.63 0.84 0.12; Al(s) 2.44 -0.22 -0.35; Al(s) 0.35 -2.40 -0.17"}}, "notes": ["No barrier was sought between the gas and its adsorbed state."], "run_times": ["a search for a fragment's poses with the learned potential PET-MAD (88 atoms): 652 s on 16 vCPUs (Intel Xeon).", "a search for a step's saddles with the learned potential PET-MAD (88 atoms): 763 s on 16 vCPUs (AMD EPYC).", "rev-vdW-DF2 search for a saddle and its ends in our DFT code, with the learned potential PET-MAD choosing the steps (88 atoms): 363 s on 16 vCPUs (AMD EPYC).", "rev-vdW-DF2 relaxation of a slab in our DFT code (84 atoms): 34 s on 16 vCPUs (Intel Xeon).", "rev-vdW-DF2 single point on a slab in our DFT code, with a search for lower electronic states, 3 runs (84 to 88 atoms): 63 to 272 s each on 16 vCPUs (AMD EPYC, Intel Xeon).", "r²SCAN+rVV10 single point on a slab in our DFT code, with a search for lower electronic states, 2 runs (84 to 88 atoms): 99 to 248 s each on 16 vCPUs (AMD EPYC, Intel Xeon).", "optB88-vdW single point on a slab in our DFT code, with a search for lower electronic states, 2 runs (84 to 88 atoms): 51 to 56 s each on 16 vCPUs (AMD EPYC, Intel Xeon).", "RPBE single point on a slab in our DFT code, with a search for lower electronic states, 2 runs (84 to 88 atoms): 31 to 51 s each on 16 vCPUs (AMD EPYC, Intel Xeon).", "searches for saddles and their ends with a learned potential, and not DFT (88 atoms): 16 s on one shared H100.", "rev-vdW-DF2 force constants of an adsorbate by finite differences in our DFT code (88 atoms): 393 s on 16 vCPUs (Intel Xeon)."]}